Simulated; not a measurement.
{"formula": "Sr2MgTe3", "space_group": "Pnma", "property": "relaxed structure and formation energy", "method": {"name": "r²SCAN+rVV10", "program": "dft"}, "notes": ["A learned potential took the relaxation's first steps, and DFT finished it. No distortion of lower symmetry was looked for, except any that an order of spins or orbitals brings, so the crystal may be unstable against one.", "The values with spin–orbit coupling rest on a further run, with no atom moved. All the others leave it out.", "The hull is built from a list of measured and predicted phases of these elements, in the same method. Most of those were relaxed by a learned potential and then loosely by DFT, which in a few left the potential's cell as it was.", "A label such as Sr1 counts that element's sites, in the structure's order.", "The formation energy is relative to fcc Sr (ferromagnetic in r²SCAN+rVV10, unlike the real metal; the moments lower that metal by about 8 meV per Sr atom), hcp Mg and trigonal Te.", "Our list of phases has no other structure of this formula, so none was compared.", "The gap in r²SCAN+rVV10 is typically 20 to 30% too narrow, by our tests.", "With spin–orbit coupling a gap in r²SCAN+rVV10 is usually too narrow, so it needn't be nearer the real one than the gap without."], "caution": "Some of these results are doubtful; see the notes after them.", "structure": {"cell": {"a": 9.527, "b": 4.583, "c": 18.557}, "sites": [["Sr", "4c", 0.0719, 0.25, 0.2148], ["Sr", "4c", 0.2389, 0.25, 0.9616], ["Mg", "4c", 0.1239, 0.25, 0.6344], ["Te", "4c", 0.0213, 0.25, 0.4042], ["Te", "4c", 0.1923, 0.25, 0.7785], ["Te", "4c", 0.3849, 0.25, 0.5725]], "relaxed_in": "r²SCAN+rVV10", "before_relaxation": {"source": "a calculated one from the Alexandria database", "space_group": "Pnma", "cell": {"a": 9.623, "b": 4.625, "c": 18.713}, "sites": [["Sr", "4c", 0.0722, 0.25, 0.2155], ["Sr", "4c", 0.2396, 0.25, 0.963], ["Mg", "4c", 0.1247, 0.25, 0.6346], ["Te", "4c", 0.0213, 0.25, 0.4044], ["Te", "4c", 0.1921, 0.25, 0.779], ["Te", "4c", 0.3852, 0.25, 0.5726]]}}, "values": {"formation_energy_eV_per_atom": -1.644, "energy_above_hull_meV_per_atom": 59, "cohesive_energy_eV_per_atom": 3.85, "band_gap_eV": 2.08, "gap_is_direct": true, "least_direct_gap_eV": 2.08, "density_g_per_cm3": 4.77, "volume_Å3_per_atom": 33.76, "magnetic_order": "none", "formation_energy_with_spin_orbit_eV_per_atom": -1.635, "band_gap_with_spin_orbit_eV": 1.88, "least_direct_gap_with_spin_orbit_eV": 1.88, "dimensions_of_bonding": 3, "is_polar": false, "nearest_neighbours_Å": {"Mg–Te": 2.74, "Sr–Te": 3.3}, "neighbours": {"Sr1": "7 Te at 3.41 to 3.55 Å", "Sr2": "7 Te at 3.30 to 3.67 Å", "Mg": "4 Te (1 at 2.74, 1 at 2.75 and 2 at 2.77 Å) [MgTe₄ tetrahedron, angles 101 to 112°]", "Te1": "2 Mg at 2.77 Å (112° apart) and 4 Sr (2 at 3.41, 1 at 3.55 and 1 at 3.67 Å)", "Te2": "1 Mg at 2.75 Å and 5 Sr (2 at 3.41, 2 at 3.42 and 1 at 3.43 Å)", "Te3": "1 Mg at 2.74 Å and 5 Sr (2 at 3.30, 1 at 3.43 and 2 at 3.52 Å)"}, "shortest_distances_of_other_pairs_Å": {"Sr–Mg": 3.99}, "lowest_mixture_of_other_formulas": [{"formula": "SrTe", "space_group": "Fm-3m", "share_of_atoms": 0.667, "formation_energy_eV_per_atom": -2.04, "structure_is_from": "the Materials Project"}, {"formula": "MgTe", "space_group": "P6_3mc", "share_of_atoms": 0.333, "formation_energy_eV_per_atom": -1.029, "structure_is_from": "the Materials Project"}], "energy_above_that_mixture_meV_per_atom": 59}, "notes_on_the_results": {"notes": ["Through its 7 Te, Sr1 shares faces with 2 Sr, edges with 7 Sr and 4 Mg, and corners with 7 Sr. Through its 7 Te, Sr2 shares edges with 11 Sr and 3 Mg, and corners with 3 Sr and 4 Mg. Through its 4 Te, Mg shares edges with 7 Sr, and corners with 4 Sr and 2 Mg (Mg–Te–Mg 112°).", "No moments survive from a start with parallel spins.", "The band gap is direct, at Γ.", "Its band edges weren't searched for again with spin–orbit coupling, so its gap with that may be too wide."], "on_the_method": {"known_error": "On compounds with a large volume per atom in our tests, it missed measured formation enthalpies by 0.06 eV per atom and volumes by 1.7% on average. Its competing phases and elements may have used any of our builds. Put on one zero, their energies agreed within 0.13 meV per atom in nine of ten, but about one magnetic run in fifty ended in another state."}}, "run_times": {"relaxation_and_ground_state": ["The learned potential PET-MAD, first guess at the structure, which DFT may not use (24 atoms): 11 s on 4 vCPUs (Intel Xeon).", "r²SCAN+rVV10 single point, 2 runs (24 atoms): 13 s (12 k-points, spin-polarised) and 21 s (60 k-points) on 16 vCPUs (AMD EPYC).", "r²SCAN+rVV10 single point (24 atoms, 8 k-points): 12 s on 4 vCPUs (AMD EPYC).", "r²SCAN+rVV10 relaxation (24 atoms, 12 k-points, 5 steps): 15 s on 16 vCPUs (AMD EPYC).", "r²SCAN+rVV10 single point with band energies (24 atoms, 12 k-points, bands at 32 k-points): 29 s on 16 vCPUs (Intel Xeon).", "r²SCAN+rVV10 single point with band energies (24 atoms, 12 k-points, bands at 4 k-points): 18 s on 4 vCPUs (AMD EPYC).", "r²SCAN+rVV10+SOC single point with band energies (24 atoms, 8 k-points, bands at 11 k-points): 21 s on 16 vCPUs (AMD EPYC).", "Together these used 29 vCPU-minutes."]}}